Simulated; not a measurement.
{"formula": "PdSi3P4", "space_group": "I-42m", "property": "refractive index and optical absorption", "method": {"name": "r²SCAN by independent particles, moved to HSE06's gap, without excitons, local fields, phonons or spin–orbit coupling", "program": "dft", "known_error": "In our tests on 54 crystals with direct gaps over 1.2 eV, it missed the refractive index measured below the gap by 3% on average, while Abbe numbers were about a quarter too high, and absorption near the edge was often only half the measured."}, "notes": ["The onsets share the error of HSE06's gap. In our tests on nine compounds of Pd, Pt or Ir without moments, none an oxide, fluoride or chloride, HSE06 missed the measured gap by 0.3 eV on average, either way.", "Coordinates of k are in the reciprocal axes of the conventional cell."], "caution": "The crystal's structure or ground state is in some doubt; see the notes after the results.", "values": {"refractive_index_at_long_wavelengths": 3.84, "electronic_permittivity": 14.7, "refractive_index_at_589_nm": 4.81, "refractive_index_at_589_nm_by_polarisation": {"across c": 4.61, "along c": 5.18}, "birefringence_at_long_wavelengths": 0.168, "birefringence_at_589_nm": 0.571, "abbe_number": null, "onset_of_direct_absorption_at_1_per_μm_eV": 1.46, "onset_above_band_gap_eV": 0.55, "onset_of_direct_absorption_at_10_per_μm_eV": 1.8, "direct_absorption_at_589_nm_per_μm": 26, "efficiency_of_an_ideal_solar_cell_0.5_μm_thick_by_direct_absorption_percent": 18.8}, "structure": {"cell": {"a": 5.265, "c": 10.539}, "sites": [["Pd", "2a", 0, 0, 0], ["Si", "2b", 0, 0, 0.5], ["Si", "4d", 0, 0.5, 0.25], ["P", "8i", 0.2454, 0.2454, 0.3759]], "relaxed_in": "r²SCAN", "starting_structure": "a calculated one from the Alexandria database"}, "ground_state": {"method": "r²SCAN", "program": "dft", "energy_above_hull_meV_per_atom": 39, "magnetic_order": "none"}, "notes_on_the_results": {"notes": ["Every transition is moved up by 0.42 eV, which makes the least direct gap 1.24 eV, as in HSE06. The band gap in HSE06 is 0.91 eV, and without phonons nothing is absorbed between the two.", "The transition across r²SCAN's least direct gap, at a point near k = (0.13, 0.13, 0), is weak: its Kane energy 2|p|²/m is 0.06 eV, as a mean over polarisations (0.09 across c and 0.00 along c). The first transition at that point whose mean Kane energy is 1 eV or more lies 1.57 eV higher.", "Some polarisation reaches 1 per μm at 1.29 eV, and at 1.50 eV all of them do, a spread of 0.21 eV. By axis, it is first reached at 1.29 eV across c and 1.50 eV along c. In between, the strongest absorption falls back to 1.0 per μm, at 1.35 eV.", "Up to 8 eV, the mean ε₂, smoothed by 0.1 eV, has peaks of 21 at 3.4 eV and 14 at 5.2 eV.", "Light of 589 nm lies above the direct gap, so the index there is the real part of a complex one, which we haven't tested and which can change fast with the wavelength. The mean index doesn't rise from 656 nm to 486, where it is 4.81 and 4.39, so it has no Abbe number.", "Sunlight (AM1.5G) offers 52.1 mA/cm² above the band gap of 0.91 eV, of which a film 500 nm thick on a mirror, with no reflection at its front, absorbs 33.2 by direct transitions. With only the radiative loss of a perfect absorber with that gap, a film's efficiency would be 18.8%. With so indirect a gap a real film also absorbs with a phonon's help, as silicon does, and could be far more efficient.", "The remaining notes are on the crystal's structure and ground state.", "In r²SCAN, a gap as narrow as this crystal's is often half the real one, or less."]}, "run_times": {"this_property": ["HSE06 single point with band energies (8 atoms, 5×5×5 k-mesh, bands at 6 k-points): 19 s on 16 vCPUs (AMD EPYC).", "r²SCAN single point with independent-particle optics, 2 runs (8 atoms, 245 k-points): 10 s (1 k-point for the optics, 17 empty bands) and 67 s (35 empty bands, k·p interpolation between the k-points) on 4 vCPUs (AMD EPYC).", "Together these used 10 vCPU-minutes."]}}